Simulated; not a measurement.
{"material": "amorphous Si₇₈Y₂₂ oxynitride with 78% N", "family": "silicate glasses and oxynitrides", "design": {"base": "Si", "second": "Y", "second_percent": 22, "third": null, "third_percent": 0, "fourth": null, "fourth_percent": 0, "nitrogen": 78}, "nominal_atomic_percent": {"N": 44.95, "O": 12.68, "Si": 33.05, "Y": 9.32}, "method": "One cell of this glass, which learned potentials quenched from the melt and DFT then relaxed. One cell's values scatter about the glass's. Springs kept the hot anions from pairing. So fast a quench leaves more disorder than a real glass has, and the composition may really crystallise or unmix. VASP then calculated the cells in r²SCAN+rVV10 at one k-point, without spin. A cell counts as relaxed if no force is over 0.15 eV/Å. A learned potential proposes how the ions follow a strain or a field, and directions in which it slides are pinned. That can leave one cell's modulus a fifth too high. The moduli are Voigt's averages, an upper bound. Neighbours are counted within 1.32 times the cation's usual distance to its three nearest anions, and their means are over the cations. The mean bond length averages each kind of bond's median. The formation energy is from the elements' crystals and molecules, whose runs had their own cutoff and k-meshes, with no correction. The electrons' responses are plain r²SCAN's. The spectrum is of independent electrons on a finer mesh, with the empty bands raised by HSE06's shift. Tauc's line is fitted where α is 30,000 to 200,000 per cm, and no gap is given where it ends well below the cells' lowest transitions. The index is at 633 nm, from ε∞ in a finite field, with that spectrum's dispersion.", "check_against_measurements": {"summary": "Against measurements on dense films and bulk glasses of oxides and oxynitrides, this method's mean error, and its root-mean-square error in a change, were: density 1% low and 5% (45 cases); Young's modulus 18% low and 21% (29 cases); index 1% high and 3% (34 cases); dielectric constant κ 3% low and 37% (76 cases); Tauc gap 13% low and 23% (31 cases, and 1 with no value). Over amorphous materials of all sorts, they were 1% high and 2% for 50 bond lengths, and 1% high and 13% for 53 coordination numbers. No formation energy or thermal conductivity was compared.", "properties": {"density": {"bar": "met", "least_change_taken_as_resolved": "12%"}, "Young's modulus": {"bar": "missed, with an error in a change of 21% (23% among films), against a bar of 11% and 64% for predicting no change", "least_change_taken_as_resolved": "26%"}, "refractive index": {"bar": "missed, with an error in a change of 4.1% among films, against a bar of 3.5% and 19% for predicting no change", "least_change_taken_as_resolved": "7%"}, "dielectric constant κ": {"bar": "missed, with an error in a change of 37% (45% among films), against a bar of 15% and 90% for predicting no change", "least_change_taken_as_resolved": "45%"}, "Tauc gap": {"bar": "missed, with an error in a change of 23%, against a bar of 9% and 39% for predicting no change", "least_change_taken_as_resolved": "26%"}, "mean bond length": {"bar": "missed, with an error in a change of 2.7% among films, against a bar of 2% and 22% for predicting no change", "least_change_taken_as_resolved": "4%"}, "mean coordination number": {"bar": "missed, with an error in a change of 13% (15% among films), against a bar of 10% and 69% for predicting no change", "least_change_taken_as_resolved": "17%"}}}, "atoms_in_the_cell": {"N": 43, "O": 13, "Si": 32, "Y": 9}, "density_g_per_cm3": 3.63, "youngs_modulus_gpa": 204.835, "mean_coordination": 4.61, "mean_bond_length_angstrom": 1.958, "formation_energy_ev_per_atom": -1.69, "static_dielectric_constant": 10.744, "refractive_index": 2.055, "tauc_gap_ev": 4.304, "bulk_modulus_gpa": 140.192, "shear_modulus_gpa": 81.511, "electronic_dielectric_constant": 4.087, "hse06_gap_between_levels_at_gamma_ev": 4.203, "failures": [], "structure_from_the_learned_potential": {"cubic_cell_side_angstrom": 10.481, "positions_angstrom": {"N": [[8.905, 8.874, 2.743], [1.378, 3.555, 1.09], [6.172, 0.828, 9.256], [7.355, 5.945, 4.079], [9.253, 9.212, 5.728], [7.32, 0.713, 6.683], [5.357, 1.82, 1.478], [0.76, 2.427, 3.781], [2.272, 0.4, 1.184], [0.656, 6.387, 7.936], [4.456, 10.156, 2.973], [4.708, 5.19, 4.585], [7.52, 8.254, 0.384], [7.342, 0.173, 1.463], [9.898, 10.067, 0.474], [6.128, 3.94, 2.597], [6.886, 9.336, 4.566], [3.078, 8.225, 1.767], [2.554, 5.923, 2.644], [9.187, 3.182, 1.588], [7.171, 3.472, 7.707], [2.408, 1.694, 6.064], [8.668, 3.519, 4.746], [2.029, 10.205, 4.152], [6.984, 3.906, 10.378], [2.657, 5.824, 6.166], [5.082, 5.544, 8.608], [3.404, 7.9, 4.585], [5.308, 6.575, 2.166], [9.104, 0.826, 3.888], [4.267, 3.732, 0.125], [3.595, 10.431, 8.328], [0.815, 6.22, 0.403], [7.724, 6.098, 8.592], [4.53, 10.288, 5.743], [9.424, 6.136, 5.638], [10.058, 1.547, 6.372], [0.917, 3.867, 6.687], [4.863, 9.788, 0.33], [2.252, 4.555, 9.031], [10.433, 5.043, 3.12], [4.983, 2.166, 7.075], [6.012, 1.57, 4.285]], "O": [[9.611, 7.833, 9.445], [3.412, 2.175, 3.617], [9.906, 4.175, 9.648], [9.491, 10.19, 8.223], [5.737, 8.545, 8.495], [8.617, 5.837, 0.661], [5.234, 7.118, 6.455], [3.556, 6.379, 10.47], [3.363, 7.711, 8.258], [1.272, 8.768, 9.336], [1.315, 1.76, 8.583], [1.625, 9.239, 6.848], [0.828, 7.617, 3.172]], "Si": [[1.744, 5.148, 7.443], [2.515, 9.104, 8.121], [8.484, 9.427, 1.161], [2.486, 7.599, 3.205], [0.85, 6.154, 2.175], [4.909, 7.192, 8.084], [10.135, 9.488, 9.477], [6.668, 4.727, 8.818], [0.971, 4.537, 10.269], [0.202, 3.444, 2.311], [3.621, 9.63, 4.46], [4.045, 6.482, 5.463], [3.817, 4.985, 9.659], [3.526, 9.854, 1.454], [6.476, 1.839, 7.832], [3.793, 6.649, 1.532], [8.56, 9.698, 4.168], [6.066, 0.597, 0.505], [0.636, 7.104, 9.427], [5.648, 3.522, 1.027], [2.113, 1.386, 4.382], [1.055, 2.194, 7.072], [8.143, 6.971, 10.036], [5.903, 5.451, 3.275], [9.037, 0.159, 6.716], [3.828, 0.981, 6.819], [6.213, 0.217, 5.353], [8.933, 5.197, 4.294], [4.812, 1.382, 3.084], [5.086, 9.941, 9.111], [9.712, 2.145, 4.78], [8.637, 4.213, 0.384]], "Y": [[2.677, 2.03, 10.285], [2.42, 4.283, 4.475], [6.311, 8.552, 2.401], [9.292, 4.6, 7.303], [7.562, 7.438, 5.881], [6.188, 3.496, 5.455], [0.464, 10.307, 2.435], [7.617, 2.082, 2.675], [0.565, 7.701, 5.796]]}}, "structure_relaxed_by_dft": {"cubic_cell_side_angstrom": 10.471, "positions_angstrom": {"N": [[8.871, 8.843, 2.737], [1.378, 3.554, 1.099], [6.166, 0.833, 9.242], [7.324, 5.913, 4.111], [9.25, 9.207, 5.728], [7.314, 0.709, 6.676], [5.361, 1.818, 1.478], [0.753, 2.412, 3.78], [2.279, 0.406, 1.183], [0.647, 6.367, 7.933], [4.461, 10.147, 2.972], [4.679, 5.182, 4.568], [7.513, 8.261, 0.361], [7.356, 0.186, 1.453], [9.903, 10.051, 0.48], [6.117, 3.931, 2.599], [6.88, 9.322, 4.569], [3.068, 8.228, 1.758], [2.543, 5.937, 2.64], [9.173, 3.195, 1.589], [7.163, 3.474, 7.694], [2.397, 1.677, 6.064], [8.658, 3.507, 4.731], [2.038, 10.187, 4.143], [6.971, 3.914, 10.364], [2.641, 5.83, 6.159], [5.076, 5.537, 8.594], [3.401, 7.894, 4.582], [5.303, 6.574, 2.16], [9.095, 0.815, 3.883], [4.258, 3.734, 0.135], [3.59, 10.431, 8.326], [0.808, 6.213, 0.405], [7.714, 6.098, 8.573], [4.53, 10.278, 5.746], [9.414, 6.132, 5.635], [10.036, 1.549, 6.372], [0.923, 3.852, 6.683], [4.869, 9.778, 0.328], [2.253, 4.541, 9.024], [10.428, 5.038, 3.134], [4.975, 2.169, 7.068], [6.009, 1.569, 4.288]], "O": [[9.603, 7.83, 9.429], [3.407, 2.175, 3.614], [9.894, 4.161, 9.637], [9.47, 10.188, 8.223], [5.741, 8.539, 8.467], [8.61, 5.838, 0.648], [5.229, 7.102, 6.438], [3.554, 6.373, 10.455], [3.362, 7.709, 8.248], [1.273, 8.759, 9.323], [1.304, 1.738, 8.585], [1.624, 9.226, 6.837], [0.81, 7.63, 3.172]], "Si": [[1.74, 5.137, 7.438], [2.513, 9.102, 8.114], [8.483, 9.415, 1.151], [2.475, 7.608, 3.2], [0.837, 6.155, 2.173], [4.907, 7.183, 8.071], [10.131, 9.486, 9.466], [6.659, 4.724, 8.803], [0.97, 4.53, 10.26], [0.199, 3.444, 2.311], [3.63, 9.621, 4.463], [4.029, 6.479, 5.45], [3.813, 4.978, 9.645], [3.537, 9.846, 1.454], [6.471, 1.839, 7.818], [3.784, 6.65, 1.527], [8.552, 9.675, 4.168], [6.072, 0.596, 0.497], [0.637, 7.091, 9.417], [5.64, 3.519, 1.026], [2.103, 1.38, 4.383], [1.046, 2.181, 7.07], [8.136, 6.972, 10.014], [5.886, 5.445, 3.267], [9.023, 0.16, 6.712], [3.821, 0.982, 6.817], [6.208, 0.214, 5.355], [8.92, 5.19, 4.293], [4.812, 1.387, 3.084], [5.086, 9.932, 9.097], [9.701, 2.134, 4.778], [8.623, 4.21, 0.378]], "Y": [[2.679, 2.021, 10.268], [2.41, 4.279, 4.466], [6.322, 8.536, 2.406], [9.288, 4.584, 7.297], [7.56, 7.432, 5.907], [6.2, 3.51, 5.422], [0.477, 10.283, 2.43], [7.618, 2.079, 2.671], [0.578, 7.685, 5.779]]}}, "run_times": ["melt and quench on the learned potential PET-MAD-S 1.6 (with VASP's single points, to correct its pressure), 6 runs (97 to 99 atoms): 2,909 to 5,270 s each on 4 vCPUs (AMD EPYC, Intel Xeon).", "r²SCAN+rVV10 relaxation in VASP, 6 runs (97 to 99 atoms): 177 to 574 s each on 16 vCPUs (AMD EPYC, Intel Xeon).", "r²SCAN response to a field in VASP, 4 runs (97 to 99 atoms): 1,291 to 1,931 s each on 16 vCPUs (AMD EPYC).", "r²SCAN+rVV10 force constants in VASP, 4 runs (97 to 99 atoms): 329 to 759 s each on 16 vCPUs (AMD EPYC, Intel Xeon).", "r²SCAN+rVV10 elastic constants in VASP, 6 runs (97 to 99 atoms): 440 to 1,134 s each on 16 vCPUs (AMD EPYC, Intel Xeon).", "HSE06 levels in VASP, 4 runs (97 to 99 atoms): 159 to 210 s each on 16 vCPUs (AMD EPYC, Intel Xeon).", "r²SCAN optical spectrum in VASP, 4 runs (97 to 99 atoms): 398 to 796 s each on 16 vCPUs (AMD EPYC)."]}